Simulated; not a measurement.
{"formula": "Na3Sr2YbSb2As", "space_group": "Amm2", "property": "refractive index and optical absorption", "method": {"name": "r²SCAN+rVV10 by independent particles, moved to HSE06's gap, without excitons, local fields, phonons or spin–orbit coupling", "program": "dft", "known_error": "We have no test on compounds of ytterbium, and in our tests on 54 other crystals with direct gaps over 1.2 eV, it missed the refractive index measured below the gap by 3% on average."}, "notes": ["The onsets share the error of HSE06's gap. In our tests on two compounds of divalent ytterbium, HSE06's gap without spin–orbit coupling was 0.3 and 0.85 eV narrower than the measured one.", "HSE06 puts ytterbium's filled 4f levels too high, so a gap that starts from them is too narrow, and far too narrow with the coupling.", "The remaining notes are on the crystal's structure and ground state.", "r²SCAN binds trivalent Yb too weakly, by about 0.6 eV for each Yb atom beyond its usual error, and divalent YbCl₂ by 0.4, in our tests against measurement.", "r²SCAN puts ytterbium's filled 4f states too high, so the real gap may be much wider than r²SCAN's.", "With spin–orbit coupling a gap in r²SCAN+rVV10 is usually too narrow, so it needn't be nearer the real one than the gap without."], "caution": "Some of these results are doubtful; see the notes after them.", "values": {"refractive_index_at_long_wavelengths": 2.69, "electronic_permittivity": 7.26, "refractive_index_at_589_nm": 2.91, "refractive_index_at_589_nm_by_polarisation": {"along a": 2.71, "along b": 3.08, "along c": 2.96}, "birefringence_at_long_wavelengths": 0.135, "birefringence_at_589_nm": 0.367, "abbe_number": null, "onset_of_direct_absorption_at_1_per_μm_eV": 1.55, "onset_above_band_gap_eV": 0.0, "onset_of_direct_absorption_at_10_per_μm_eV": 2.25, "direct_absorption_at_589_nm_per_μm": 7.6, "efficiency_of_an_ideal_solar_cell_0.5_μm_thick_by_direct_absorption_percent": 31.4}, "structure": {"cell": {"a": 4.687, "b": 13.68, "c": 8.057}, "sites": [["Na", "2a", 0, 0, 0], ["Na", "4d", 0, 0.1174, 0.3492], ["Sr", "4e", 0.5, 0.2026, 0.0257], ["Yb", "2b", 0.5, 0, 0.6246], ["Sb", "4d", 0, 0.16, 0.7268], ["As", "2b", 0.5, 0, 0.2449]], "relaxed_in": "r²SCAN+rVV10", "starting_structure": "a calculated one from the Open Quantum Materials Database"}, "ground_state": {"method": "r²SCAN+rVV10", "program": "dft", "energy_above_hull_meV_per_atom": 61, "magnetic_order": "none"}, "notes_on_the_results": {"notes": ["The shift to HSE06's gap, of 1.38 eV, is probably set by d or f levels. It would then be false for the other transitions, and this spectrum far from the real one.", "Every transition is moved up by 1.38 eV, which makes the least direct gap 1.55 eV, as in HSE06. That is also its band gap.", "The transition across r²SCAN+rVV10's least direct gap, at Γ, is weak: its Kane energy 2|p|²/m is 0.19 eV, as a mean over polarisations (0.56 along a, 0.00 along b and 0.00 along c). The first transition at that point whose mean Kane energy is 1 eV or more lies 1.39 eV higher.", "Some polarisation reaches 1 per μm at 1.55 eV, and at 1.72 eV all of them do, a spread of 0.17 eV. By axis, it is first reached at 1.55 eV along a, 1.69 eV along b and 1.72 eV along c.", "Up to 9 eV, the mean ε₂, smoothed by 0.1 eV, has peaks of 2.5 at 2.3 eV and 15 at 4.8 eV.", "Light of 589 nm lies above the direct gap, so the index there is the real part of a complex one, which we haven't tested and which can change fast with the wavelength. The mean index doesn't rise from 656 nm to 486, where it is 2.95 and 2.73, so it has no Abbe number.", "The mean indices, the absorption, its onsets and the efficiency are from n and k averaged over the three principal polarisations, whose permittivities are the eigenvalues of the complex tensor. The electronic permittivity is the mean of those eigenvalues in the static limit, and so needn't be the mean index squared. At 589 nm the three polarisations have indices of 2.71, 2.96 and 3.08, and coefficients 4πk/λ of 7.6, 6.3 and 8.9 per μm. Where the polarisations differ much, a real film or powder can be far from their mean, depending on its grains' size and orientation.", "Sunlight (AM1.5G) offers 27.3 mA/cm² above the band gap of 1.55 eV, of which a film 500 nm thick on a mirror, with no reflection at its front, absorbs 27.2. With only the radiative loss of a perfect absorber with that gap, a film's efficiency would be 31.4%. That is as uncertain as the absorption near the edge.", "The shift exceeds the gap that it corrects, so the strength of the absorption near the edge is uncertain. If p, d or f levels of Sb form a band edge, spin–orbit coupling mixes them, which can brighten a weak or forbidden transition, though not one that parity forbids, and can shrink the spread between polarisations. r²SCAN+rVV10 misplaces the f levels of Yb, so the transitions from or to them are unreliable.", "Spin–orbit coupling, which is left out, narrows the least direct gap by 0.29 eV, and may move the onsets by as much. The absorption at 589 nm could then be much stronger."]}, "run_times": {"this_property": ["HSE06 single point with band energies (9 atoms, 60 k-points, bands at 5 k-points): 2.9 min on 16 vCPUs (Intel Xeon).", "r²SCAN+rVV10 single point with independent-particle optics (9 atoms, 120 k-points, 60-point k-mesh for the optics, 120 bands, k·p interpolation between the k-points): 2.0 min on 4 vCPUs (Intel Xeon).", "r²SCAN+rVV10 single point with independent-particle optics (9 atoms, 120 k-points, 1 k-point for the optics, 28 empty bands): 1.7 min on 4 vCPUs (Intel Xeon).", "Together these used 61 vCPU-minutes."]}}